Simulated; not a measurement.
{"formula": "Rb4AgAuSb2", "space_group": "C2/m", "property": "effective masses", "method": {"name": "r²SCAN+rVV10 without spin–orbit coupling or phonons, as the bare bands' conductivity masses, averaged over each edge's carriers at 300 K", "program": "The DFT code and BoltzTraP2 26.3.1", "known_error": "In our tests against HSE06 with spin–orbit coupling, r²SCAN's mean masses were 8% off for the electrons of 12 semiconductors and 13% off for the holes of nine, which were mostly too light."}, "notes": ["A carrier's mass is the harmonic mean over directions.", "The distance to the next band is the least at one k-point, among the states within 0.1 eV of the edge.", "Spin–orbit coupling on its heavy atoms can change the masses markedly.", "Coordinates of k are in the reciprocal axes of the conventional cell.", "The remaining notes are on the crystal's structure and ground state.", "The gap in r²SCAN+rVV10 is typically 20 to 30% too narrow, by our tests."], "caution": "Some of these results are doubtful; see the notes after them.", "values": {"electron_mass_mₑ": 0.41, "electron_masses_by_direction_mₑ": {"at 2° from the normal to the ab plane": 0.24, "along b": 0.6, "at 2° from a": 0.76}, "electron_density_of_states_mass_mₑ": 0.46, "effective_density_of_conduction_states_at_300_K_per_cm3": 7.8e+18, "conduction_bottom_at": "Γ", "distance_to_the_next_conduction_band_eV": 0.33, "hole_mass_mₑ": 2.9, "hole_masses_by_direction_mₑ": {"at 13° from the normal to the bc plane": 1.9, "at 13° from c": 3.1, "along b": 6.1}, "hole_density_of_states_mass_mₑ": 6.3, "effective_density_of_valence_states_at_300_K_per_cm3": 4e+20, "valence_top_at": "zone-boundary point k = (0, 1, 0)", "distance_to_the_next_valence_band_eV": 0.14}, "structure": {"cell": {"a": 8.196, "b": 10.88, "c": 6.551, "beta": 90.51}, "sites": [["Rb", "8j", 0.1587, 0.3308, 0.7459], ["Ag", "2a", 0, 0, 0], ["Au", "2c", 0, 0, 0.5], ["Sb", "4i", 0.258, 0, 0.7504]], "relaxed_in": "r²SCAN+rVV10", "starting_structure": "a calculated one from the Open Quantum Materials Database"}, "ground_state": {"method": "r²SCAN+rVV10", "program": "dft", "energy_above_hull_meV_per_atom": 0, "magnetic_order": "none"}, "notes_on_the_results": {"notes": ["The valence band comes within 0.02 eV of its top at Γ too.", "HSE06 puts a band edge in another valley, so the masses may differ from these."]}, "run_times": {"this_property": ["r²SCAN+rVV10 single point with band energies, 6 runs (8 atoms, 36 k-points): from 6 s (bands at 55 k-points) to 20 s (bands at 320 k-points) on 16 vCPUs, summing to 79 s.", "BoltzTraP2, band interpolation and Boltzmann transport (8 atoms, 6 bands, 836 irreducible k-points): 34 s on 4 vCPUs (AMD EPYC).", "Together these used 23 vCPU-minutes."]}}